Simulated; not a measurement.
{"formula": "Ga2S3", "space_group": "Imm2", "property": "piezoelectric response", "method": {"name": "r²SCAN, from the Berry phases and stresses of strained cells, the Born charges and the vibrations at Γ, at 0 K", "program": "dft", "known_error": "In our tests of r²SCAN on three crystals like wurtzite, d₃₃ was 2 to 20% from the measured one, and a soft crystal's coefficients, or those whose electrons' and atoms' parts largely cancel, can be much further off."}, "notes": ["The coefficients are the independent ones of one domain, in Voigt's notation, with x along a and y in the plane of a and b. e is for a held strain, and d for a free crystal. Both change sign in the inverted crystal.", "The remaining notes are on the crystal's structure and ground state.", "The gap in r²SCAN is typically 20 to 30% too narrow, by our tests."], "caution": "Some of these results are doubtful; see the notes after them.", "values": {"largest_longitudinal_e_C_per_m2": 0.24, "largest_longitudinal_d_pC_per_N": 3.7, "largest_shear_d_pC_per_N": 9.5, "size_of_hydrostatic_d_pC_per_N": 0.1, "largest_longitudinal_g_mV_m_per_N": 48.4, "largest_thickness_coupling_k2_percent": 1.0, "largest_shear_thickness_coupling_k2_percent": 3.4, "largest_clamped_film_e31f_C_per_m2": 0.26, "largest_harvesting_figure_GPa": 0.88, "e_C_per_m2": {"e15": 0.28, "e24": 0.27, "e31": 0.09, "e32": 0.03, "e33": -0.06}, "d_pC_per_N": {"d15": 9.5, "d24": 9.1, "d31": 1.1, "d32": 1.0, "d33": -2.2}, "elastic_constants_GPa": {"C11": 117, "C12": 3.5, "C13": 20.8, "C22": 79.5, "C23": 22.5, "C33": 49.5, "C44": 30.0, "C55": 29.9, "C66": 11.6}}, "structure": {"cell": {"a": 3.677, "b": 11.139, "c": 5.365}, "sites": [["Ga", "4d", 0, 0.1592, 0], ["S", "2a", 0, 0, 0.2434], ["S", "4d", 0, 0.3337, 0.236]], "relaxed_in": "r²SCAN", "starting_structure": "a calculated one from the Alexandria database"}, "ground_state": {"method": "r²SCAN", "program": "dft", "energy_above_hull_meV_per_atom": 0, "magnetic_order": "none"}, "notes_on_the_results": {"notes": ["The longitudinal e is largest in size along (x, y, z) = (0.83, 0.00, 0.55), at +0.24 C/m². Of that, +0.69 comes from the electrons with the atoms held, and −0.45 from the atoms' shifts, to which the vibration at 294 cm⁻¹ (70% S and 30% Ga, by kinetic energy) gives −0.61.", "A plate's most nearly longitudinal thickness vibration has a coupling k² of up to 1.0%, with the plate's normal along (x, y, z) = (0.54, 0.67, 0.51). Along it, the static permittivity with the cell held is 8.9, and the stiffness against stretching is 68 GPa. A shear thickness vibration's k² is up to 3.4%, with the normal along b. Its motion is along (x, y, z) = (0.00, 0.00, 1.00), with an e of 0.27 C/m² in size and a stiffness at zero field of 30.0 GPa. The static permittivity along that normal is 8.1.", "In a film that its substrate holds in the plane, the transverse coefficient e₃₁,f, which is the charge on its faces for a stretch in the plane, is up to 0.26 C/m² in size, with the film's normal along (x, y, z) = (0.76, 0.00, 0.65). With that normal, e₃₁,f is −0.26 C/m² for a stretch along (x, y, z) = (−0.65, 0.00, 0.76), against −0.02 for one across that. Of the −0.26, −0.49 comes from the electrons with the atoms held, and +0.23 from the atoms' shifts, to which the vibration at 294 cm⁻¹ (70% S and 30% Ga, by kinetic energy) gives +0.65. The harvesting figure e₃₁,f²/ε is up to 0.88 GPa, with the normal along (x, y, z) = (0.00, 0.76, 0.65), where e₃₁,f is 0.25 C/m² in size and the film's relative permittivity is 8.0.", "In size, the largest longitudinal d is 3.7 pC/N, along (x, y, z) = (0.85, 0.00, 0.53). The largest voltage coefficient g of a plate with electrodes on its faces, which is d over the free crystal's permittivity, both along its normal, is 48.4 mV m/N, along (x, y, z) = (0.00, 0.85, 0.53). The largest shear coefficient of any cut is 9.5 pC/N in size, with the field along a, and the shear in a plane that contains the field. The hydrostatic coefficient, which is the polarisation that an equal pressure on all sides gives, is 0.1 pC/N in size. For a field along the polar axis, in whichever sense gives the larger result, the least of the three principal strain coefficients is −1.1 pC/N.", "The electrons' and the atoms' parts largely cancel, so e and the figures that follow from it are rough."]}, "run_times": {"this_property": ["r²SCAN DFPT Γ-point phonons, permittivity and Born charges with their ground state (5 atoms, 128 k-points, further k-points of its own for the field's response): 19 s on 16 vCPUs (AMD EPYC).", "r²SCAN single point with Berry-phase polarisation, 7 runs (5 atoms, 7×7×7 k-mesh): 21 to 27 s each on 4 vCPUs (AMD EPYC), summing to 3.0 min.", "Together these used 17 vCPU-minutes."]}}